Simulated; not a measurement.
{"formula": "Y3N2", "space_group": "R-3m", "property": "magnetic moments under pressure", "method": {"name": "r²SCAN+rVV10, from cells of slightly less and more volume with the shape and atoms relaxed, at 0 K", "program": "dft", "known_error": "In our tests of r²SCAN on three strongly magnetic metals, the net moment's fall with pressure was within 12% of the measured one in two of them, but three times too small in YFe₂, and in 29 crystals whose d ln m/d ln V was 1 or more, another meta-GGA found no magnetic order in half, and typically differed by a factor of two in the rest."}, "notes": ["Its molecules, chains or layers are only weakly bound to one another, so the modulus, and any slope per GPa, is rough.", "The remaining notes are on the crystal's structure and ground state.", "r²SCAN+rVV10 can give a metal moments that are too large, or that the real one lacks, and can choose the wrong order."], "caution": "The crystal's structure or ground state is in some doubt; see the notes after the results.", "values": {"log_moment_slope_with_log_volume": -0.16, "hydrostatic_bulk_modulus_GPa": 103}, "structure": {"cell": {"a": 3.484, "c": 26.173}, "sites": [["Y", "3a", 0, 0, 0], ["Y", "6c", 0, 0, 0.2294], ["N", "6c", 0, 0, 0.3887]], "relaxed_in": "r²SCAN+rVV10", "starting_structure": "a calculated one from the Alexandria database"}, "ground_state": {"method": "r²SCAN+rVV10", "program": "dft", "energy_above_hull_meV_per_atom": 32, "magnetic_order": "ferrimagnetic", "kind_of_order_is_decided_in_this_method": false}, "notes_on_the_results": {"notes": ["With 2% less and more volume (steps of 0.02 in ln V), and the shape and atoms relaxed, in the same magnetic order, the pressure changes by +2.16 and −1.96 GPa, which is a bulk modulus of 103 GPa. Each 1% of volume changes a by 0.29% and c by 0.42%.", "The integral of the spin density's size, which is 0.23 μB per atom, changes by +0.32% when squeezed and by −0.33% when stretched, so d ln m/d ln V is −0.16. The net moment changes by +0.013 and −0.017 μB per formula unit.", "The remaining notes are on the crystal's structure and ground state.", "The magnetic order is undecided, since the lowest states are too close to rank with confidence."]}, "run_times": {"this_property": ["r²SCAN+rVV10 relaxation in a fixed cell, 5 runs (5 atoms, 1,058 k-points, spin-polarised): from 13 s (1 step) to 25 s (5 steps) on 16 vCPUs (AMD EPYC), summing to 1.7 min."]}}